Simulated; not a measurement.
{"formula": "C11H11N5O7", "space_group": "Cc", "property": "electric field gradients and quadrupole couplings", "method": {"name": "r²SCAN+rVV10", "program": "dft", "known_error": "In our tests on 74 crystals, 83 quadrupole couplings of various elements lay typically 10% from the measured ones, and within 25% four times in five, though small ones can be far off."}, "notes": ["The gradients are for atoms at rest. Vzz is the tensor's principal value of largest size. A coupling is the size of eQVzz/h, for the isotope's tabulated quadrupole moment Q (Stone, IAEA, INDC(NDS)-0833, 2021). A site's number counts its element's sites in the structure's order.", "Our tests had no ²H, and no ¹⁴N in a molecule. Where water or a CH₃, NH₃ or NH₄ group turns, a measured coupling is an average, and can be far smaller.", "The remaining notes are on the crystal's structure and ground state.", "In a crystal of molecules, the gap in r²SCAN+rVV10 was typically 35 to 45% narrower than by G₀W₀ in our tests."], "caution": "Some of these results are doubtful; see the notes after them.", "structure": {"cell": {"a": 5.915, "b": 14.934, "c": 14.476, "beta": 88.33}, "sites": [["C", "4a", 0, 0.0038, 0], ["C", "4a", 0.0264, 0.1651, 0.0171], ["C", "4a", 0.074, 0.0235, 0.2679], ["C", "4a", 0.0936, 0.1246, 0.759], ["C", "4a", 0.1133, 0.0795, 0.0299], ["C", "4a", 0.1703, 0.2183, 0.7663], ["C", "4a", 0.2019, 0.4, 0.4332], ["C", "4a", 0.2412, 0.3415, 0.179], ["C", "4a", 0.2998, 0.4866, 0.4545], ["C", "4a", 0.3312, 0.3261, 0.4698], ["C", "4a", 0.3883, 0.4944, 0.2233], ["H", "4a", 0.0314, 0.2617, 0.7894], ["H", "4a", 0.07, 0.0622, 0.5111], ["H", "4a", 0.1135, 0.2238, 0.0412], ["H", "4a", 0.1264, 0.0894, 0.2885], ["H", "4a", 0.1133, 0.3806, 0.1449], ["H", "4a", 0.1642, 0.3011, 0.2343], ["H", "4a", 0.2294, 0.2424, 0.6983], ["H", "4a", 0.2464, 0.4704, 0.6954], ["H", "4a", 0.3062, 0.2229, 0.8152], ["H", "4a", 0.3286, 0.2984, 0.129], ["H", "4a", 0.3424, 0.0537, 0.8275], ["O", "4a", 0.0212, 0.3873, 0.3934], ["O", "4a", 0.0314, 0.4357, 0.8732], ["O", "4a", 0.1711, 0.2152, 0.3834], ["O", "4a", 0.2467, 0.3611, 0.9633], ["O", "4a", 0.2499, 0.186, 0.5258], ["O", "4a", 0.3976, 0.0064, 0.5875], ["O", "4a", 0.4137, 0.1372, 0.1075], ["N", "4a", 0.1849, 0.4318, 0.9286], ["N", "4a", 0.1976, 0.0512, 0.7889], ["N", "4a", 0.2441, 0.2363, 0.4586], ["N", "4a", 0.3207, 0.0696, 0.0775], ["N", "4a", 0.4041, 0.4024, 0.2185]], "relaxed_in": "r²SCAN+rVV10", "starting_structure": "a measured one from the Crystallography Open Database"}, "values": {"sites": {"C1": {"Vzz_1e21_V_per_m2": 4.06, "asymmetry": 0.36}, "C2": {"Vzz_1e21_V_per_m2": 3.71, "asymmetry": 0.2}, "C3": {"Vzz_1e21_V_per_m2": -2.42, "asymmetry": 0.42}, "C4": {"Vzz_1e21_V_per_m2": -1.87, "asymmetry": 0.16}, "C5": {"Vzz_1e21_V_per_m2": 2.68, "asymmetry": 0.62}, "C6": {"Vzz_1e21_V_per_m2": 1.69, "asymmetry": 0.42}, "C7": {"Vzz_1e21_V_per_m2": 3.03, "asymmetry": 0.15}, "C8": {"Vzz_1e21_V_per_m2": 4.09, "asymmetry": 0.07}, "C9": {"Vzz_1e21_V_per_m2": 2.71, "asymmetry": 0.57}, "C10": {"Vzz_1e21_V_per_m2": 2.71, "asymmetry": 0.68}, "C11": {"Vzz_1e21_V_per_m2": -2.54, "asymmetry": 0.54}, "H1": {"Vzz_1e21_V_per_m2": 2.72, "asymmetry": 0.04, "isotope": "2H", "quadrupole_coupling_size_MHz": 0.188, "highest_NQR_line_MHz": 0.143}, "H2": {"Vzz_1e21_V_per_m2": 2.62, "asymmetry": 0.02, "isotope": "2H", "quadrupole_coupling_size_MHz": 0.181, "highest_NQR_line_MHz": 0.137}, "H3": {"Vzz_1e21_V_per_m2": 2.87, "asymmetry": 0.03, "isotope": "2H", "quadrupole_coupling_size_MHz": 0.198, "highest_NQR_line_MHz": 0.15}, "H4": {"Vzz_1e21_V_per_m2": 2.88, "asymmetry": 0.1, "isotope": "2H", "quadrupole_coupling_size_MHz": 0.199, "highest_NQR_line_MHz": 0.154}, "H5": {"Vzz_1e21_V_per_m2": 2.73, "asymmetry": 0.09, "isotope": "2H", "quadrupole_coupling_size_MHz": 0.188, "highest_NQR_line_MHz": 0.146}, "H6": {"Vzz_1e21_V_per_m2": 2.69, "asymmetry": 0.08, "isotope": "2H", "quadrupole_coupling_size_MHz": 0.186, "highest_NQR_line_MHz": 0.143}, "H7": {"Vzz_1e21_V_per_m2": 2.71, "asymmetry": 0.04, "isotope": "2H", "quadrupole_coupling_size_MHz": 0.187, "highest_NQR_line_MHz": 0.142}, "H8": {"Vzz_1e21_V_per_m2": 2.86, "asymmetry": 0.1, "isotope": "2H", "quadrupole_coupling_size_MHz": 0.198, "highest_NQR_line_MHz": 0.153}, "H9": {"Vzz_1e21_V_per_m2": 2.69, "asymmetry": 0.04, "isotope": "2H", "quadrupole_coupling_size_MHz": 0.186, "highest_NQR_line_MHz": 0.141}, "H10": {"Vzz_1e21_V_per_m2": 2.72, "asymmetry": 0.11, "isotope": "2H", "quadrupole_coupling_size_MHz": 0.188, "highest_NQR_line_MHz": 0.146}, "H11": {"Vzz_1e21_V_per_m2": 2.49, "asymmetry": 0.13, "isotope": "2H", "quadrupole_coupling_size_MHz": 0.172, "highest_NQR_line_MHz": 0.135}, "O1": {"Vzz_1e21_V_per_m2": -15.5, "asymmetry": 0.37, "isotope": "17O", "quadrupole_coupling_size_MHz": 9.6, "highest_NQR_line_MHz": 2.81}, "O2": {"Vzz_1e21_V_per_m2": -22.4, "asymmetry": 0.7, "isotope": "17O", "quadrupole_coupling_size_MHz": 13.9, "highest_NQR_line_MHz": 3.86}, "O3": {"Vzz_1e21_V_per_m2": -22.4, "asymmetry": 0.63, "isotope": "17O", "quadrupole_coupling_size_MHz": 13.9, "highest_NQR_line_MHz": 3.9}, "O4": {"Vzz_1e21_V_per_m2": -21.7, "asymmetry": 0.74, "isotope": "17O", "quadrupole_coupling_size_MHz": 13.4, "highest_NQR_line_MHz": 3.7}, "O5": {"Vzz_1e21_V_per_m2": -22.0, "asymmetry": 0.67, "isotope": "17O", "quadrupole_coupling_size_MHz": 13.6, "highest_NQR_line_MHz": 3.8}, "O6": {"Vzz_1e21_V_per_m2": -21.7, "asymmetry": 0.76, "isotope": "17O", "quadrupole_coupling_size_MHz": 13.4, "highest_NQR_line_MHz": 3.7}, "O7": {"Vzz_1e21_V_per_m2": -21.6, "asymmetry": 0.78, "isotope": "17O", "quadrupole_coupling_size_MHz": 13.3, "highest_NQR_line_MHz": 3.66}, "N1": {"Vzz_1e21_V_per_m2": -1.95, "asymmetry": 0.36, "Vzz_axis": "at 61° to its shortest bond (to O)", "isotope": "14N", "quadrupole_coupling_size_MHz": 0.964, "highest_NQR_line_MHz": 0.811}, "N2": {"Vzz_1e21_V_per_m2": 3.38, "asymmetry": 0.83, "Vzz_axis": "at 90° to the line to its nearest atom, an H", "isotope": "14N", "quadrupole_coupling_size_MHz": 1.67, "highest_NQR_line_MHz": 1.6}, "N3": {"Vzz_1e21_V_per_m2": -2.12, "asymmetry": 0.44, "Vzz_axis": "at 62° to its shortest bond (to O)", "isotope": "14N", "quadrupole_coupling_size_MHz": 1.05, "highest_NQR_line_MHz": 0.901}, "N4": {"Vzz_1e21_V_per_m2": -2.19, "asymmetry": 0.37, "Vzz_axis": "at 61° to its shortest bond (to O)", "isotope": "14N", "quadrupole_coupling_size_MHz": 1.08, "highest_NQR_line_MHz": 0.909}, "N5": {"Vzz_1e21_V_per_m2": -4.64, "asymmetry": 0.03, "Vzz_axis": "at 89° to its shortest bond (to C)", "isotope": "14N", "quadrupole_coupling_size_MHz": 2.29, "highest_NQR_line_MHz": 1.74}}}, "ground_state": {"method": "r²SCAN+rVV10", "program": "dft", "energy_above_hull_meV_per_atom": 474, "magnetic_order": "none"}, "notes_on_the_results": {"notes": ["By Löwdin's projections, N2's p orbital along the axis of Vzz holds 1.17 electrons, and the two across it 1.39 each on average; N4's p orbital along the axis of Vzz holds 1.13 electrons, and the two across it 1.07 each on average; N5's p orbital along the axis of Vzz holds 1.45 electrons, and the two across it 1.19 each on average. These counts move charge from anions to cations, so they compare only between sites with like neighbours, and to about 0.03 electron. In our tests such counts followed large changes of a gradient, but not always those of about 10%.", "Where the asymmetry is near 1, Vzz's sign and axis say little.", "The remaining notes are on the crystal's structure and ground state.", "Its volume ends 6% smaller than in the measured structure from which it began. The calculation leaves out thermal and zero-point expansion."]}, "run_times": {"this_property": ["r²SCAN+rVV10 single point with electric field gradients (68 atoms, 80 k-points): 63 s on 16 vCPUs (Intel Xeon).", "r²SCAN+rVV10 single point (68 atoms, 80 k-points): 2.5 min on 16 vCPUs (Intel Xeon).", "Together these used 57 vCPU-minutes."]}}